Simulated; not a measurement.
{"material": "amorphous Ge₂₇Se₄₅Te₂₈", "nominal_atomic_percent": {"Ge": 27.0, "Se": 45.0, "Te": 28.0}, "how_its_cells_were_made": "A learned potential (a NEP) cooled 6 melts of about 100 atoms (starting temperature 1200 K) at 0.7 K/ps, under 0.3 GPa, and another, PET-MAD, annealed them. VASP, in r²SCAN+rVV10 without spin, then relaxed each glass's atoms and volume at 0 K. The melts were cooled under a load, which was chosen to bring six trial glasses near their measured densities. So fast a quench leaves more disorder than a real glass has, and the composition may really crystallise or unmix.", "cell": "Number 6 of 6. One cell's values scatter about the glass's.", "atoms_in_the_cell": {"Ge": 27, "Se": 45, "Te": 28}, "structure": {"method": "A learned potential's quench, last relaxed in r²SCAN+rVV10 by our DFT code.", "cubic_cell_side_angstrom": 14.851, "positions_angstrom": {"Ge": [[9.8, 7.24, 0.88], [5.13, 6.87, 7.11], [6.13, 0.86, 5.56], [12.83, 14.41, 12.6], [2.39, 8.13, 5.23], [7.94, 10.33, 1.59], [14.5, 2.66, 8.36], [10.83, 6.2, 12.13], [3.0, 2.0, 7.03], [2.78, 12.35, 9.79], [4.98, 3.11, 7.96], [4.87, 9.42, 10.49], [14.56, 11.18, 11.16], [5.63, 12.96, 1.17], [13.41, 7.89, 11.78], [13.23, 1.58, 2.33], [5.79, 1.17, 1.05], [11.24, 9.83, 2.9], [1.99, 7.47, 1.75], [0.73, 2.9, 14.76], [12.51, 13.13, 4.13], [6.21, 10.6, 13.45], [2.37, 0.4, 8.79], [9.99, 0.76, 12.84], [11.03, 5.97, 4.16], [2.59, 5.38, 0.47], [11.24, 4.53, 8.88]], "Se": [[3.8, 1.04, 5.01], [13.74, 9.9, 13.0], [2.78, 7.02, 7.33], [3.41, 6.79, 3.56], [1.85, 11.89, 11.9], [10.47, 5.24, 1.94], [6.51, 10.98, 11.08], [5.83, 10.96, 2.44], [9.26, 5.33, 5.66], [5.98, 4.74, 6.55], [10.85, 12.93, 5.83], [5.3, 3.39, 10.27], [13.01, 4.86, 4.88], [4.74, 12.44, 13.9], [12.93, 6.06, 13.23], [1.99, 3.5, 1.84], [0.96, 1.76, 10.15], [13.6, 4.71, 9.17], [10.88, 13.55, 13.66], [1.03, 3.19, 6.47], [8.42, 11.06, 14.26], [1.34, 4.74, 13.36], [7.55, 14.36, 1.08], [13.25, 11.02, 3.29], [6.51, 1.3, 7.84], [11.34, 7.95, 10.58], [1.43, 13.17, 8.02], [8.99, 6.69, 13.55], [0.02, 7.91, 5.21], [11.99, 1.65, 11.87], [14.47, 14.28, 14.35], [1.37, 0.82, 13.7], [4.86, 5.31, 0.08], [11.16, 8.29, 4.71], [7.78, 7.95, 1.9], [0.44, 0.42, 2.71], [11.43, 8.94, 0.7], [4.08, 14.58, 1.94], [9.24, 2.27, 14.55], [3.57, 10.33, 8.76], [9.41, 11.29, 3.16], [4.13, 14.27, 10.08], [13.26, 2.92, 0.38], [0.43, 7.63, 10.32], [10.02, 4.32, 10.94]], "Te": [[7.68, 9.92, 7.18], [13.24, 13.21, 10.38], [10.49, 2.49, 7.47], [11.31, 14.6, 2.41], [7.36, 3.51, 13.41], [10.26, 6.62, 7.63], [6.36, 8.26, 5.35], [7.99, 0.08, 11.26], [7.81, 2.23, 4.14], [14.7, 14.32, 4.97], [14.41, 7.65, 2.71], [6.14, 3.42, 2.34], [11.96, 2.59, 4.3], [9.45, 14.16, 9.09], [6.2, 7.28, 9.55], [14.51, 9.67, 9.01], [6.09, 12.16, 7.22], [5.55, 8.09, 14.13], [3.41, 8.5, 12.42], [12.62, 0.89, 8.11], [5.37, 1.6, 13.36], [7.28, 13.48, 5.09], [3.28, 10.6, 5.11], [1.71, 11.32, 3.0], [11.87, 11.12, 7.43], [2.64, 9.86, 0.88], [4.27, 5.66, 10.86], [9.84, 11.37, 9.28]]}}, "density": {"method": "The volume that VASP's r²SCAN+rVV10 gave after the learned potential's quench.", "known_error": "It was about 4% under the measured density in 32 chalcogenide glasses and films.", "g_per_cm3": 4.61}, "thermal_conductivity": {"method": "Calculated by the harmonic theory of Allen and Feldman, in r²SCAN+rVV10 without spin, by our plane-wave PAW DFT code. That relaxed the cell's atoms again at its volume, to 0.003 eV/Å, and found its force constants by perturbation theory, at 300 eV and Γ. They were interpolated to 4×4×4 wavevectors, with the long-ranged forces of the Born charges. A mode's diffusivity sums its couplings to the others by the heat flux, and we gave that sum's delta function a Gaussian's standard deviation of 0.34 meV, which is four spacings of the lower half of the modes. The modes have Bose–Einstein statistics, and the structure is frozen at every temperature. Anharmonicity, the long free paths of sound waves, any electrons' heat and a film's interfaces are left out.", "known_error": "It usually reads low, and it failed its check on changes. For about 35 chalcogenide glasses and films at room temperature, it gave a median of about 0.75 of the measured value, and 0.6 to 1.15 for eight in ten. Most bulk selenides read about 0.7, as did Ge₂Sb₂Te₅, the best-measured film, while one laboratory's films and two Te-rich glasses mostly read high. It followed the changes among bulk Ge–Ga–Se glasses, but among like tellurides it did worse than assuming none. Other temperatures are unchecked, and many such glasses soften or crystallise below 600 K.", "at_300_k_w_per_m_k": 0.13, "along_x_y_and_z_at_300_k_w_per_m_k": [0.105, 0.155, 0.129], "by_temperature_w_per_m_k": {"100 K": 0.119, "150 K": 0.125, "200 K": 0.127, "250 K": 0.129, "300 K": 0.13, "400 K": 0.131, "500 K": 0.131, "600 K": 0.131}}, "dielectric_response": {"method": "Perturbation theory in r²SCAN+rVV10 by our DFT code, on one shifted k-point, with the ions' part from the harmonic modes at Γ. One soft mode can dominate that part in a cell.", "known_error": "These weren't checked against measurements, and defect levels in a quenched cell's gap can inflate them. In 99 chalcogenide cells the electronic constant was a median 6% above that of a method in VASP, and the static one 9%.", "electronic_dielectric_constant": 8.01, "static_dielectric_constant": 12.0, "mean_born_charges_e": {"Ge": 2.27, "Se": -1.33, "Te": -0.06}}, "run_times": ["r²SCAN+rVV10 relaxation, perturbation theory with a field and Allen–Feldman sums in our DFT code (100 atoms): 2,830 s on 16 vCPUs (AMD EPYC)."]}